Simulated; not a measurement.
{"material": "amorphous Sn₅₄Al₂₇Ga₁₀In₉ oxide", "family": "amorphous oxide semiconductors", "design": {"base": "Sn", "second": "Ga", "second_percent": 10, "third": "In", "third_percent": 9, "fourth": "Al", "fourth_percent": 27}, "nominal_atomic_percent": {"Al": 9.75, "Ga": 3.61, "In": 3.25, "O": 63.9, "Sn": 19.49}, "method": "One cell of this glass, which learned potentials quenched from the melt and DFT then relaxed. One cell's values scatter about the glass's. Springs kept the hot anions from pairing. So fast a quench leaves more disorder than a real glass has, and the composition may really crystallise or unmix. VASP then calculated the cells in r²SCAN+rVV10 at one k-point, without spin. A cell counts as relaxed if no force is over 0.15 eV/Å. A learned potential proposes how the ions follow a strain or a field, and directions in which it slides are pinned. That can leave one cell's modulus a fifth too high. The moduli are Voigt's averages, an upper bound. Neighbours are counted within 1.32 times the cation's usual distance to its three nearest anions, and their means are over the cations. The mean bond length averages each kind of bond's median. The formation energy is from the elements' crystals and molecules, whose runs had their own cutoff and k-meshes, with no correction. The electrons' responses are plain r²SCAN's. ε∞ is from our DFT code, by perturbation theory on a 3×3×3 mesh, with the cells as VASP had relaxed them. The ions' part of κ is VASP's, with Born charges from a finite field at one k-point. The spectrum is VASP's, of independent electrons on a 3×3×3 mesh, with the empty bands raised by HSE06's shift. Tauc's line is fitted where α is 30,000 to 200,000 per cm, and no gap is given where it ends well below the cells' lowest transitions. The index is at 633 nm, from our DFT code's ε∞, with that spectrum's dispersion.", "check_against_measurements": {"summary": "Against measurements on dense films and bulk glasses of oxides and oxynitrides, this method's mean error, and its root-mean-square error in a change, were: density 1% low and 5% (45 cases); Young's modulus 18% low and 21% (29 cases); index 1% high and 3% (34 cases); dielectric constant κ 3% low and 37% (76 cases); Tauc gap 13% low and 23% (31 cases, and 1 with no value). Over amorphous materials of all sorts, they were 1% high and 2% for 50 bond lengths, and 1% high and 13% for 53 coordination numbers. No formation energy or thermal conductivity was compared. Those cases had ε∞ from VASP's finite field at one k-point, so the index and κ with our DFT code's ε∞ haven't been compared with measurements.", "properties": {"density": {"bar": "met", "least_change_taken_as_resolved": "12%"}, "Young's modulus": {"bar": "missed, with an error in a change of 21% (23% among films), against a bar of 11% and 64% for predicting no change", "least_change_taken_as_resolved": "26%"}, "refractive index": {"bar": "missed, with an error in a change of 4.1% among films, against a bar of 3.5% and 19% for predicting no change", "least_change_taken_as_resolved": "7%"}, "dielectric constant κ": {"bar": "missed, with an error in a change of 37% (45% among films), against a bar of 15% and 90% for predicting no change", "least_change_taken_as_resolved": "57%"}, "mean bond length": {"bar": "missed, with an error in a change of 2.7% among films, against a bar of 2% and 22% for predicting no change", "least_change_taken_as_resolved": "4%"}, "mean coordination number": {"bar": "missed, with an error in a change of 13% (15% among films), against a bar of 10% and 69% for predicting no change", "least_change_taken_as_resolved": "17%"}}}, "atoms_in_the_cell": {"Al": 10, "Ga": 3, "In": 3, "O": 62, "Sn": 19}, "density_g_per_cm3": 5.955, "youngs_modulus_gpa": 148.029, "mean_coordination": 5.429, "mean_bond_length_angstrom": 2.004, "formation_energy_ev_per_atom": -2.161, "static_dielectric_constant": 15.003, "refractive_index": 2.03, "bulk_modulus_gpa": 124.518, "shear_modulus_gpa": 56.853, "electronic_dielectric_constant": 3.967, "hse06_gap_between_levels_at_gamma_ev": 2.879, "failures": [], "structure_from_the_learned_potential": {"cubic_cell_side_angstrom": 10.439, "positions_angstrom": {"Al": [[10.254, 7.932, 6.187], [7.247, 4.052, 6.709], [2.825, 10.243, 0.555], [0.607, 10.118, 3.905], [0.946, 2.205, 5.736], [1.877, 5.346, 4.466], [6.687, 4.63, 9.745], [2.526, 8.283, 3.146], [7.296, 6.901, 1.413], [8.233, 1.196, 2.865]], "Ga": [[0.173, 4.831, 6.711], [4.593, 9.68, 8.522], [8.542, 8.666, 3.665]], "In": [[8.372, 5.517, 4.305], [5.058, 6.129, 3.921], [0.91, 5.705, 1.643]], "O": [[9.131, 7.709, 7.712], [0.377, 3.857, 0.619], [2.42, 6.147, 0.014], [5.805, 6.798, 5.848], [3.303, 6.046, 7.49], [0.217, 3.244, 7.816], [7.063, 0.1, 1.91], [9.635, 0.458, 7.833], [8.201, 1.942, 0.07], [3.587, 5.151, 4.936], [6.91, 6.411, 3.151], [4.321, 8.14, 3.752], [5.452, 4.301, 7.194], [7.111, 2.616, 2.345], [9.414, 5.152, 2.545], [0.542, 5.678, 8.386], [5.835, 7.991, 1.224], [7.404, 1.222, 4.508], [4.258, 2.289, 5.642], [6.74, 4.034, 4.935], [1.513, 4.187, 3.111], [8.841, 4.84, 6.222], [4.795, 0.49, 3.92], [2.748, 3.05, 0.694], [1.504, 1.41, 4.186], [3.143, 0.227, 9.198], [7.254, 5.4, 8.165], [0.787, 6.311, 5.683], [9.665, 2.247, 2.375], [5.978, 8.197, 7.961], [1.6, 3.87, 5.776], [2.009, 6.615, 3.211], [1.318, 9.237, 10.134], [4.589, 0.367, 1.048], [7.692, 7.296, 10.001], [8.658, 4.2, 9.662], [9.358, 10.311, 3.227], [8.971, 9.796, 10.093], [9.735, 2.235, 5.388], [6.228, 10.383, 9.218], [1.767, 0.651, 1.681], [4.406, 3.116, 2.968], [6.775, 9.051, 4.064], [0.64, 1.55, 9.636], [9.007, 7.45, 4.923], [3.782, 8.084, 9.207], [10.152, 9.666, 5.491], [4.421, 9.823, 6.603], [1.238, 8.521, 7.463], [3.13, 3.345, 8.377], [8.611, 7.974, 1.979], [1.868, 1.019, 6.72], [5.74, 3.101, 10.258], [3.243, 8.693, 1.508], [10.318, 6.893, 0.184], [7.161, 5.127, 0.941], [2.208, 9.438, 4.483], [7.753, 2.427, 7.371], [4.331, 5.663, 1.923], [5.173, 5.684, 9.752], [0.769, 8.779, 2.609], [7.463, 9.787, 6.769]], "Sn": [[4.464, 3.844, 1.189], [4.169, 7.096, 0.52], [1.562, 3.349, 9.472], [3.284, 0.504, 5.269], [10.133, 8.803, 0.899], [2.012, 7.105, 8.69], [9.102, 6.182, 9.085], [5.976, 8.772, 5.843], [8.669, 3.706, 1.348], [1.275, 2.445, 2.237], [3.584, 3.991, 6.589], [6.354, 1.18, 0.377], [5.369, 9.504, 2.557], [1.183, 10.412, 8.399], [8.664, 0.768, 6.042], [7.779, 8.988, 8.732], [5.307, 6.277, 7.782], [5.802, 2.414, 4.134], [9.192, 2.216, 8.805]]}}, "structure_relaxed_by_dft": {"cubic_cell_side_angstrom": 10.432, "positions_angstrom": {"Al": [[10.254, 7.927, 6.181], [7.236, 4.043, 6.711], [2.819, 10.234, 0.556], [0.616, 10.113, 3.894], [0.947, 2.205, 5.741], [1.879, 5.34, 4.472], [6.682, 4.625, 9.732], [2.53, 8.275, 3.147], [7.292, 6.902, 1.409], [8.235, 1.203, 2.86]], "Ga": [[0.164, 4.821, 6.702], [4.592, 9.681, 8.515], [8.55, 8.66, 3.671]], "In": [[8.355, 5.518, 4.305], [5.051, 6.114, 3.919], [0.904, 5.716, 1.654]], "O": [[9.141, 7.711, 7.717], [0.365, 3.876, 0.618], [2.414, 6.136, 0.017], [5.812, 6.784, 5.842], [3.301, 6.033, 7.495], [0.213, 3.22, 7.798], [7.059, 0.108, 1.909], [9.624, 0.447, 7.823], [8.187, 1.947, 0.068], [3.588, 5.142, 4.943], [6.901, 6.407, 3.143], [4.325, 8.138, 3.75], [5.451, 4.289, 7.204], [7.108, 2.622, 2.343], [9.407, 5.16, 2.548], [0.547, 5.657, 8.388], [5.83, 7.988, 1.216], [7.405, 1.227, 4.503], [4.254, 2.286, 5.637], [6.722, 4.031, 4.937], [1.512, 4.186, 3.115], [8.823, 4.83, 6.221], [4.796, 0.49, 3.913], [2.731, 3.045, 0.694], [1.51, 1.413, 4.187], [3.137, 0.234, 9.196], [7.25, 5.404, 8.157], [0.787, 6.314, 5.679], [9.662, 2.255, 2.371], [5.974, 8.192, 7.961], [1.602, 3.869, 5.773], [2.023, 6.606, 3.218], [1.315, 9.233, 10.129], [4.581, 0.364, 1.047], [7.691, 7.306, 9.992], [8.653, 4.193, 9.646], [9.364, 10.311, 3.206], [8.97, 9.803, 10.078], [9.73, 2.229, 5.372], [6.23, 10.383, 9.216], [1.757, 0.638, 1.694], [4.396, 3.093, 2.952], [6.777, 9.052, 4.059], [0.636, 1.558, 9.639], [8.988, 7.44, 4.94], [3.775, 8.077, 9.198], [10.146, 9.656, 5.472], [4.416, 9.81, 6.591], [1.238, 8.517, 7.456], [3.113, 3.322, 8.374], [8.604, 7.974, 1.976], [1.864, 1.008, 6.716], [5.731, 3.099, 10.249], [3.239, 8.684, 1.504], [10.312, 6.897, 0.176], [7.17, 5.133, 0.929], [2.213, 9.432, 4.476], [7.745, 2.415, 7.365], [4.33, 5.656, 1.92], [5.167, 5.678, 9.745], [0.772, 8.757, 2.613], [7.458, 9.775, 6.758]], "Sn": [[4.446, 3.842, 1.181], [4.163, 7.09, 0.517], [1.542, 3.371, 9.465], [3.285, 0.502, 5.264], [10.123, 8.808, 0.902], [2.007, 7.097, 8.682], [9.094, 6.177, 9.082], [5.973, 8.76, 5.831], [8.668, 3.713, 1.346], [1.281, 2.441, 2.247], [3.585, 3.98, 6.595], [6.344, 1.184, 0.379], [5.372, 9.497, 2.552], [1.18, 10.407, 8.401], [8.659, 0.765, 6.032], [7.778, 8.987, 8.72], [5.307, 6.274, 7.777], [5.798, 2.41, 4.128], [9.185, 2.201, 8.801]]}}, "run_times": ["r²SCAN response to a field in our DFT code, 4 runs (97 atoms): 24 to 30 s each on one H100."]}